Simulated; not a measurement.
{"formula": "LaTiAsO", "space_group": "P4/nmm", "property": "plasma frequency and Fermi velocity", "method": {"name": "r²SCAN", "program": "The DFT code and BoltzTraP2 26.3.1", "known_error": "In our tests on 28 metals, its plasma frequencies missed the measured ones by 13% in the median and were mostly too high, most of all in the magnets Fe and FeSn, at 1.7 and 2.6 times the measured."}, "notes": ["BoltzTraP2 interpolated the bands from 798 irreducible k-points. The sums over the Fermi surface are at 300 K, without spin–orbit coupling. The plasma frequency is Drude's, unscreened. All electrons are taken to have one mean free path λ, which isn't calculated. Correlations that make electrons heavier are left out."], "values": {"plasma_frequency_eV": 2.88, "rms_fermi_velocity_1e5_m_per_s": 3.42, "resistivity_times_mean_free_path_1e-16_ohm_m2": 20.7, "lowest_plasma_frequency_eV": 0.36, "highest_plasma_frequency_eV": 3.52, "resistivity_times_mean_free_path_along_best_axis_1e-16_ohm_m2": 13.9, "resistivity_times_mean_free_path_along_worst_axis_1e-16_ohm_m2": null}, "structure": {"origin_choice": 2, "cell": {"a": 4.141, "c": 9.151}, "sites": [["La", "2c", 0.25, 0.25, 0.3702], ["Ti", "2a", 0.75, 0.25, 0], ["As", "2c", 0.25, 0.25, 0.8342], ["O", "2b", 0.75, 0.25, 0.5]], "relaxed_in": "r²SCAN", "starting_structure": "a calculated one from the Open Quantum Materials Database"}, "ground_state": {"method": "r²SCAN", "program": "dft", "energy_above_hull_meV_per_atom": 68, "magnetic_order": "none"}, "notes_on_the_results": {"notes": ["The plasma frequency is 3.52 eV in the ab plane and 0.36 along c, with a root mean square of 2.88. On their own k-mesh, these sums have 0.53 states per eV and atom at the Fermi level.", "The resistivity times λ is 13.9 × 10⁻¹⁶ Ω m² in the ab plane and 1200 along c, with a harmonic mean of 20.7. A product of over 999 isn't given as a value, since it is only rough, and the k-mesh's noise can make it far too low."]}, "run_times": {"this_property": ["r²SCAN single point with band energies, 2 runs (8 atoms, 294 k-points): 15 s (bands at 126 k-points) and 19 s (bands at 60 k-points) on 4 vCPUs (AMD EPYC).", "r²SCAN single point with band energies, 5 runs (8 atoms, 294 k-points): from 10 s (bands at 320 k-points) to 17 s (bands at 798 k-points) on 16 vCPUs (AMD EPYC), summing to 60 s.", "BoltzTraP2, band interpolation and Boltzmann transport, 4 runs (8 atoms, 4 bands): from 3 s (60 irreducible k-points) to 6 s (798 irreducible k-points) on 4 vCPUs (AMD EPYC), summing to 16 s.", "Together these used 19 vCPU-minutes."]}}